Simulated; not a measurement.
{"material": "amorphous SiO₂/largely crystalline HfO₂ with an oxide layer of 50% Mg and 50% Sr", "family": "dipole layers between amorphous silica and largely crystalline hafnia", "design": {"dopant": "Mg", "codopant": "Sr", "share": 50}, "added_cations_1e14_per_cm2": {"Mg": 3.63, "Sr": 3.63}, "method": "Learned potentials made this structure. NEP89 quenched the two films, and PET-MAD relaxed them, and then, with every mass set to 25 u, melted the middle of the stack at 5000 K, held it at 3200 K for 4.5 ps, cooled it to 1400 K in 9 ps and then to 100 K, and relaxed it. r²SCAN at 500 eV (PAW, Γ point, dipole correction) then relaxed it for up to 12 steps, towards 0.12 eV/Å. Atoms tagged 0 stayed where the potentials put them, and those tagged 2 moved as one body. The undoped stacks' and crystalline oxides' values were calculated beforehand in the DFT code, with the same PAW files. A threshold shift is the vacuum step of a blank, which is the same stack with a layer of HfO₂, less this stack's.", "check_against_measurements": "This method missed its check: for six elements, differences between mean shifts were 0.32 V off, where 0.25 was allowed and predicting no change gives 0.44. That supports a large change's direction, and not its size. The other quantities are unchecked. Measured with Sr alone, in other stacks: the most negative of five caps of unknown dose (Kirsch et al., Applied Physics Letters, 2008), whose shifts were 0.25 to 0.6 V in size (Sivasubramani et al., VLSI Symposium 2007).", "limits": "There is no silicon channel, gate metal or fixed charge, and the layer was put at the interface by hand. The potentials have no explicit long-range electrostatics. PET-MAD's energies favour large dipoles more than r²SCAN's do, so it probably exaggerates differences between layers. The slab's free faces can set its gap. The melt's height is fixed by an assumed volume for each oxide, which the added thickness mostly repeats.", "note": "This is one small glass. Its step scatters from glass to glass by 0.6 to 1.2 V, depending on the layer, so only the mean of many is a prediction. A state's shares are as the DFT code divides it among the atoms, and another division would give other shares.", "zero_of_the_shifts": "The blank only adds HfO₂ to HfO₂, which should shift nothing, yet its vacuum step lies 0.26 ± 0.05 V from that of the stack with no layer, for an unknown cause. So the zero of these shifts is unsure by about that much, and those from the blank were mostly more negative than the measured ones.", "threshold_shift_of_all_cells_V": {"mean": -0.717, "standard_error": 0.08, "cells": 128, "mean_from_the_stack_with_no_layer": -0.452}, "r2SCAN": {"vacuum_step_hafnia_less_silica_eV": 0.724, "slab_gap_eV": 3.59, "highest_filled_state_shares": {"O": 0.95, "Si": 0.0, "Hf": 0.04, "Sr": 0.01, "Mg": 0.0}, "lowest_empty_state_shares": {"O": 0.7, "Si": 0.26, "Hf": 0.0, "Sr": 0.03, "Mg": 0.01}, "threshold_shift_V": -2.629, "largest_force_left_eV_per_angstrom": 0.069, "dopants": {"Mg": {"effective_coordination_number": 4.28, "oxygen_bond_angstrom": 2.006, "share_of_its_oxygens_on_Si": 0.56, "share_of_its_oxygens_on_Hf": 0.5}, "Sr": {"effective_coordination_number": 5.4, "oxygen_bond_angstrom": 2.558, "share_of_its_oxygens_on_Si": 0.48, "share_of_its_oxygens_on_Hf": 0.62}}, "Si_O_Si_bridges": 42, "oxygens_on_one_Si": 12, "O_O_bonds": 0}, "structure_from_the_learned_potentials": {"cell_angstrom": [10.5, 10.5, 29.0], "elements": "O O O O O Si O Si O O O O Si O Si O Si O Si O O O O Si O Si Si Si O Si O O O Si O Si Si O Si Si O O Si O O Si O Si O O O O O O O Si Si O O O O Si O O O O O O Si O O Si O Hf O O O O Hf Hf O O Hf O O Hf O O Hf O Hf O O O O O Hf O Hf O O O O O O O Hf O O O Hf Hf Hf O O Hf O Hf Hf O O O Hf Hf Hf O O O O O O Hf Hf Hf O O Hf O O O O O O Hf O Sr Mg Sr Sr Mg O O Mg O Sr O O Mg O O", "tags": "0001011101010110011000000001011011100000001011011100110001011111101111011222212112112211212122221211222212212112211212122211112221121112111112121111111111111111", "positions_angstrom": [[1.98, 3.914, 8.225], [7.871, 2.614, 8.343], [5.545, 5.747, 6.847], [4.456, 7.584, 10.14], [4.013, 0.08, 6.267], [2.47, 1.961, 11.83], [3.366, 5.187, 10.6], [8.773, 5.021, 12.05], [9.98, 6.447, 5.465], [8.624, 1.379, 13.193], [4.756, 4.007, 8.615], [6.494, 0.247, 12.28], [0.583, 4.335, 8.955], [6.677, 8.825, 10.6], [3.453, 8.212, 11.285], [0.914, 9.46, 9.204], [7.845, 2.907, 6.728], [8.513, 2.63, 15.432], [2.094, 10.481, 9.814], [8.814, 4.104, 6.207], [8.344, 1.584, 5.892], [6.611, 7.559, 8.524], [1.002, 4.284, 5.811], [5.262, 9.753, 6.883], [1.362, 9.98, 6.691], [8.335, 0.04, 6.415], [10.143, 5.045, 6.306], [7.618, 1.942, 14.332], [5.351, 8.254, 6.26], [6.002, 4.146, 12.778], [3.304, 1.372, 13.059], [2.798, 0.661, 8.518], [6.518, 5.203, 15.736], [8.084, 0.449, 11.963], [3.442, 2.626, 10.671], [9.176, 7.733, 6.104], [5.084, 4.227, 7.045], [10.095, 8.07, 7.4], [2.203, 3.553, 6.637], [0.196, 9.522, 7.756], [6.27, 3.27, 6.477], [4.989, 9.603, 8.47], [4.96, 5.336, 15.244], [9.394, 0.018, 7.67], [8.44, 1.347, 10.58], [4.293, 3.924, 10.206], [2.123, 1.965, 6.332], [2.006, 5.76, 11.233], [9.126, 6.572, 11.792], [5.575, 3.968, 11.218], [6.756, 10.362, 6.754], [8.835, 9.25, 5.486], [2.065, 7.372, 11.174], [4.141, 8.342, 12.721], [10.26, 2.956, 9.127], [2.582, 0.539, 6.919], [6.294, 7.138, 6.977], [3.167, 9.672, 10.662], [7.734, 7.048, 6.296], [4.825, 4.768, 13.703], [8.58, 4.038, 10.727], [0.926, 4.162, 13.411], [7.335, 5.047, 12.815], [1.334, 2.927, 12.462], [1.501, 1.008, 10.888], [10.331, 5.324, 7.908], [6.381, 2.737, 13.497], [0.795, 5.179, 10.306], [8.748, 2.707, 9.752], [4.99, 6.989, 15.162], [3.7, 4.014, 6.229], [5.629, 8.474, 9.482], [6.61, 0.848, 14.987], [1.825, 7.419, 22.007], [5.323, 0.736, 23.535], [0.075, 1.05, 21.708], [5.322, 3.543, 23.473], [2.784, 2.804, 17.593], [8.826, 2.169, 22.002], [3.591, 8.388, 15.302], [1.678, 8.419, 14.958], [1.823, 0.736, 23.53], [3.433, 1.574, 19.05], [8.914, 9.55, 11.961], [5.326, 8.796, 23.481], [5.326, 7.42, 22.011], [4.038, 0.716, 17.358], [2.381, 10.2, 19.359], [3.576, 10.085, 23.106], [1.897, 7.451, 19.838], [0.077, 10.087, 23.104], [7.564, 6.752, 17.692], [3.574, 1.051, 21.715], [8.825, 5.984, 23.532], [5.32, 5.983, 23.534], [7.079, 8.828, 21.53], [0.123, 8.41, 16.157], [0.075, 6.303, 21.713], [7.066, 7.293, 15.694], [5.392, 7.475, 19.772], [1.823, 5.983, 23.528], [3.574, 6.303, 21.712], [1.821, 3.543, 23.467], [7.074, 6.304, 21.719], [3.499, 8.303, 17.291], [3.568, 3.573, 21.517], [0.072, 4.832, 23.097], [8.504, 9.914, 19.468], [0.074, 8.823, 21.526], [9.366, 4.819, 18.938], [0.044, 3.111, 19.209], [3.571, 4.833, 23.099], [5.324, 2.169, 22.006], [7.322, 1.301, 17.534], [4.384, 10.138, 15.06], [7.076, 10.086, 23.111], [5.332, 2.051, 19.816], [1.824, 2.168, 21.999], [7.187, 8.286, 18.994], [1.828, 8.794, 23.476], [8.824, 3.545, 23.471], [0.07, 3.574, 21.514], [1.872, 4.436, 16.953], [5.808, 0.158, 16.726], [0.145, 9.956, 19.522], [7.057, 8.05, 13.852], [7.073, 3.577, 21.52], [7.075, 1.054, 21.721], [8.826, 8.795, 23.484], [1.412, 4.798, 18.938], [9.142, 7.429, 15.194], [7.073, 4.834, 23.104], [7.152, 0.974, 19.459], [3.517, 8.499, 19.263], [8.804, 7.275, 19.932], [8.83, 0.737, 23.532], [0.133, 6.409, 18.981], [1.762, 2.248, 19.972], [5.824, 9.971, 18.952], [0.561, 6.269, 16.978], [8.673, 2.318, 19.922], [3.584, 8.827, 21.525], [0.061, 8.495, 18.203], [8.826, 7.422, 22.012], [9.821, 4.437, 13.175], [7.096, 4.966, 19.487], [5.128, 0.88, 13.544], [9.122, 4.792, 16.084], [8.905, 8.112, 10.026], [9.393, 1.413, 16.783], [1.243, 3.942, 14.961], [3.692, 4.976, 16.144], [8.86, 8.0, 13.219], [10.377, 10.346, 15.978], [2.163, 1.188, 15.618], [6.69, 8.88, 16.833], [1.736, 5.429, 12.783], [6.059, 8.82, 12.452], [0.127, 3.197, 17.173], [10.427, 1.064, 18.517]]}, "structure_after_r2SCAN": {"cell_angstrom": [10.5, 10.5, 29.0], "elements": "O O O O O Si O Si O O O O Si O Si O Si O Si O O O O Si O Si Si Si O Si O O O Si O Si Si O Si Si O O Si O O Si O Si O O O O O O O Si Si O O O O Si O O O O O O Si O O Si O Hf O O O O Hf Hf O O Hf O O Hf O O Hf O Hf O O O O O Hf O Hf O O O O O O O Hf O O O Hf Hf Hf O O Hf O Hf Hf O O O Hf Hf Hf O O O O O O Hf Hf Hf O O Hf O O O O O O Hf O Sr Mg Sr Sr Mg O O Mg O Sr O O Mg O O", "tags": "0001011101010110011000000001011011100000001011011100110001011111101111011222212112112211212122221211222212212112211212122211112221121112111112121111111111111111", "positions_angstrom": [[1.98, 3.914, 8.225], [7.871, 2.614, 8.343], [5.545, 5.747, 6.847], [4.452, 7.583, 10.114], [4.013, 0.08, 6.267], [2.458, 2.033, 11.755], [3.351, 5.216, 10.562], [8.805, 5.106, 11.97], [9.98, 6.447, 5.465], [8.659, 1.491, 13.08], [4.756, 4.007, 8.615], [6.501, 0.356, 12.178], [0.583, 4.335, 8.955], [6.658, 8.866, 10.588], [3.443, 8.225, 11.242], [0.914, 9.46, 9.204], [7.845, 2.907, 6.728], [8.571, 2.783, 15.292], [2.092, 10.488, 9.812], [8.814, 4.104, 6.207], [8.344, 1.584, 5.892], [6.611, 7.559, 8.524], [1.002, 4.284, 5.811], [5.262, 9.753, 6.883], [1.362, 9.98, 6.691], [8.335, 0.04, 6.415], [10.143, 5.045, 6.306], [7.666, 2.076, 14.22], [5.351, 8.254, 6.26], [6.033, 4.28, 12.692], [3.296, 1.501, 13.0], [2.798, 0.661, 8.518], [6.556, 5.299, 15.604], [8.099, 0.522, 11.9], [3.448, 2.641, 10.589], [9.176, 7.733, 6.104], [5.084, 4.227, 7.045], [10.095, 8.07, 7.4], [2.203, 3.553, 6.637], [0.196, 9.522, 7.756], [6.27, 3.27, 6.477], [4.989, 9.603, 8.47], [5.01, 5.482, 15.126], [9.394, 0.018, 7.67], [8.448, 1.369, 10.504], [4.288, 3.957, 10.184], [2.123, 1.965, 6.332], [1.996, 5.81, 11.183], [9.184, 6.642, 11.678], [5.586, 4.035, 11.151], [6.756, 10.362, 6.754], [8.835, 9.25, 5.486], [2.048, 7.419, 11.077], [4.12, 8.349, 12.68], [10.26, 2.956, 9.127], [2.582, 0.539, 6.919], [6.294, 7.138, 6.977], [3.191, 9.698, 10.642], [7.734, 7.048, 6.296], [4.844, 4.916, 13.581], [8.582, 4.089, 10.674], [0.948, 4.229, 13.306], [7.357, 5.19, 12.7], [1.321, 3.057, 12.264], [1.497, 1.021, 10.868], [10.331, 5.324, 7.908], [6.425, 2.874, 13.394], [0.784, 5.204, 10.282], [8.749, 2.744, 9.737], [5.059, 7.124, 15.044], [3.7, 4.014, 6.229], [5.627, 8.477, 9.476], [6.665, 0.974, 14.842], [1.891, 7.592, 21.756], [5.388, 0.91, 23.283], [0.14, 1.223, 21.457], [5.387, 3.717, 23.221], [2.858, 2.982, 17.415], [8.891, 2.342, 21.751], [3.631, 8.512, 15.041], [1.719, 8.488, 14.709], [1.888, 0.91, 23.278], [3.502, 1.74, 18.85], [8.936, 9.632, 11.879], [5.392, 8.97, 23.23], [5.392, 7.594, 21.76], [4.08, 0.894, 17.139], [2.443, 10.358, 19.121], [3.641, 10.258, 22.855], [1.968, 7.62, 19.589], [0.142, 10.26, 22.853], [7.632, 6.869, 17.514], [3.64, 1.224, 21.463], [8.891, 6.157, 23.281], [5.386, 6.156, 23.283], [7.144, 9.002, 21.278], [0.193, 8.517, 15.944], [0.14, 6.476, 21.461], [7.119, 7.414, 15.565], [5.45, 7.636, 19.53], [1.889, 6.156, 23.276], [3.64, 6.477, 21.461], [1.887, 3.717, 23.216], [7.14, 6.478, 21.468], [3.558, 8.501, 17.04], [3.634, 3.746, 21.266], [0.138, 5.006, 22.846], [8.565, 10.075, 19.229], [0.14, 8.997, 21.275], [9.403, 4.975, 18.687], [0.092, 3.261, 19.0], [3.636, 5.006, 22.847], [5.389, 2.342, 21.754], [7.36, 1.432, 17.322], [4.476, 10.238, 14.845], [7.142, 10.26, 22.859], [5.408, 2.227, 19.574], [1.889, 2.342, 21.747], [7.255, 8.443, 18.793], [1.894, 8.968, 23.225], [8.889, 3.718, 23.22], [0.135, 3.748, 21.262], [1.917, 4.592, 16.797], [5.842, 0.265, 16.564], [0.219, 10.104, 19.294], [7.109, 8.153, 13.715], [7.138, 3.751, 21.268], [7.14, 1.227, 21.47], [8.892, 8.969, 23.233], [1.45, 4.958, 18.764], [9.192, 7.519, 15.042], [7.138, 5.007, 22.852], [7.21, 1.126, 19.242], [3.59, 8.667, 19.025], [8.892, 7.458, 19.693], [8.895, 0.911, 23.28], [0.18, 6.576, 18.783], [1.818, 2.4, 19.732], [5.855, 10.126, 18.733], [0.63, 6.405, 16.769], [8.723, 2.474, 19.668], [3.649, 9.0, 21.273], [0.129, 8.648, 17.972], [8.892, 7.596, 21.761], [9.842, 4.519, 13.098], [7.095, 5.075, 19.214], [5.163, 1.071, 13.446], [9.138, 4.94, 16.014], [8.878, 8.2, 9.978], [9.434, 1.513, 16.6], [1.362, 3.936, 14.804], [3.737, 5.155, 16.016], [8.909, 8.076, 13.116], [10.423, 10.452, 15.758], [2.157, 1.362, 15.522], [6.819, 9.031, 16.664], [1.742, 5.536, 12.739], [6.033, 8.955, 12.435], [0.2, 3.345, 16.975], [10.501, 1.208, 18.287]]}, "run_times": ["melt and quench of 2 cells with the learned potential PET-MAD, 64 runs (160 atoms): 1,977 to 6,755 s each on 4 vCPUs (AMD EPYC, Intel Xeon).", "r²SCAN relaxation, 128 runs (160 atoms): 87 to 1,146 s each on 16 vCPUs (AMD EPYC, Intel Xeon).", "HSE06 single point, 4 runs (160 atoms): 406 to 487 s each on 16 vCPUs (AMD EPYC)."]}